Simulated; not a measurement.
{"formula": "Zr2Pt2Zn", "space_group": "P4/mbm", "property": "relaxed structure and formation energy", "method": {"name": "r²SCAN", "program": "dft", "known_error": "On alloys and other crystals with few anions or none in our tests, it missed measured formation enthalpies by 0.05 eV per atom and volumes by 1.5% on average. Its competing phases and elements may have used any of our builds. Put on one zero, their energies agreed within 0.13 meV per atom in nine of ten, but about one magnetic run in fifty ended in another state."}, "notes": ["A learned potential took the relaxation's first steps, and DFT finished it. No distortion of lower symmetry was looked for, except any that an order of spins or orbitals brings, so the crystal may be unstable against one.", "The values with spin–orbit coupling rest on a further run, with no atom moved. All the others leave it out.", "The hull is built from a list of measured and predicted phases of these elements, in the same method. Most of those were relaxed by a learned potential and then loosely by DFT, which in a few left the potential's cell as it was.", "In our tests the cohesive energies of 22 transition metals missed by 0.4 eV per atom on average, and a compound carries its elements' errors in proportion.", "The states at the Fermi level are averaged over about 0.1 eV.", "The formation energy is relative to ω-Zr (lower in r²SCAN than its usual form), fcc Pt and hcp Zn.", "Our list of phases has no other structure of this formula, so none was compared."], "values": {"formation_energy_eV_per_atom": -0.921, "energy_above_hull_meV_per_atom": 110, "cohesive_energy_eV_per_atom": 5.76, "band_gap_eV": 0.0, "states_at_fermi_level_per_eV_per_atom": 0.6, "unenhanced_sommerfeld_coefficient_mJ_per_K2_per_mol_of_atoms": 1.41, "density_g_per_cm3": 11.34, "volume_Å3_per_atom": 18.68, "magnetic_order": "none", "formation_energy_with_spin_orbit_eV_per_atom": -0.912, "band_gap_with_spin_orbit_eV": 0.0, "states_at_fermi_level_with_spin_orbit_per_eV_per_atom": 0.57, "dimensions_of_bonding": 3, "is_polar": false, "nearest_neighbours_Å": {"Zr–Pt": 2.67, "Pt–Zn": 2.9}, "neighbours": {"Zr": "6 Pt (2 at 2.67 and 4 at 2.83 Å), 4 Zn at 3.23 Å and 3 Zr (2 at 3.39 and 1 at 3.59 Å)", "Pt": "6 Zr (2 at 2.67 and 4 at 2.83 Å), 1 Pt at 2.78 Å and 2 Zn at 2.90 Å", "Zn": "4 Pt at 2.90 Å and 8 Zr at 3.23 Å"}, "shortest_distances_of_other_pairs_Å": {"Zn–Zn": 3.39}, "lowest_mixture_of_other_formulas": [{"formula": "ZrPtZn", "space_group": "Cmcm", "share_of_atoms": 0.6, "formation_energy_eV_per_atom": -0.914, "structure_is_from": "Alexandria"}, {"formula": "ZrPt", "space_group": "Cmcm", "share_of_atoms": 0.4, "formation_energy_eV_per_atom": -1.207, "structure_is_from": "the Materials Project"}], "energy_above_that_mixture_meV_per_atom": 110}, "structure": {"cell": {"a": 7.422, "c": 3.392}, "sites": [["Zr", "4g", 0.1709, 0.6709, 0], ["Pt", "4h", 0.3678, 0.8678, 0.5], ["Zn", "2b", 0, 0, 0.5]], "relaxed_in": "r²SCAN", "before_relaxation": {"source": "a calculated one from the Alexandria database", "space_group": "P4/mbm", "cell": {"a": 7.508, "c": 3.386}, "sites": [["Zr", "4g", 0.1707, 0.6707, 0], ["Pt", "4h", 0.3685, 0.8685, 0.5], ["Zn", "2b", 0, 0, 0.5]]}}, "notes_on_the_results": {"notes": ["No lower state came from starting with parallel or opposed spins."]}, "run_times": {"relaxation_and_ground_state": ["The learned potential PET-MAD, first guess at the structure, which DFT may not use (10 atoms): 13 s on 4 vCPUs (AMD EPYC).", "r²SCAN single point, 8 runs (10 atoms): from 10 s (192 k-points, light settings) to 21 s (192 k-points, spin-polarised, light settings) on 4 vCPUs (AMD EPYC), summing to 2.0 min.", "r²SCAN single point, 3 runs (20 atoms, 96 k-points, spin-polarised, light settings): 10 to 14 s each on 16 vCPUs (AMD EPYC), summing to 36 s.", "r²SCAN relaxation (10 atoms, 192 k-points, 5 steps): 13 s on 4 vCPUs (AMD EPYC).", "r²SCAN relaxation (10 atoms, 450 k-points, 5 steps): 11 s on 16 vCPUs (AMD EPYC).", "r²SCAN single point with band energies (10 atoms, 224 k-points, bands at 139 k-points): 12 s on 16 vCPUs (AMD EPYC).", "r²SCAN single point with density of states (10 atoms, 108 k-points, 864-point k-mesh for the density of states): 16 s on 4 vCPUs (AMD EPYC).", "r²SCAN+SOC single point with density of states (10 atoms, 108 k-points, 864-point k-mesh for the density of states): 20 s on 16 vCPUs (Intel Xeon).", "Together these used 32 vCPU-minutes."]}}